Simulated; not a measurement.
{"subject": "A step of wet etching: the Si–H bond of SiH(SiH₃)F–H, attacked in water by HF₂⁻, with 3 further water molecules", "context": "The cluster is a free molecule that stands for one site of silicon, with no lattice to hold it. The etchant is met in buffered and dilute HF. Clusters and etchants are crossed systematically, so this needn't be a workable etch, and one step's rate isn't a film's etch rate.", "cluster_smiles": "F[SiH:1]([SiH3])[H:2]", "etchant_smiles": "[F-:3].F", "numbered_atoms": "1 is the centre, 2 leaves it, and 3 or an atom like it attacks. Protons on N, O, S and halogens are free to move, so the names are of the starting forms.", "total_charge": -1, "method": {"search": "A learned potential (OrbMol-v2), with a correction for the solvent that we fitted to DFT, searched at random for the complexes, intermediates and saddles, with protons passing directly or by way of the other molecules. It kept only paths on which the named etchant breaks the named bond, though a water may bind the centre too, and which leave the cluster's other bonds whole. So an attack by another of the molecules, on another bond or on a capping group may be faster. Most of that search ran on a quicker network that we taught to copy the potential, which then refined the lowest. All structures are closed shells, so no path by way of radicals, or of the solid's own electrons and holes, was searched.", "structures_and_vibrations": "B3LYP-D4 in PySCF, in a C-PCM continuum of water with SMD's radii (but at least 2 Å for metals), then converged the lowest candidates, followed each saddle downhill to both its ends by relaxations in short steps, and gave the vibrations, by differences of its forces. Its basis is def2-SVP on H to F, and def2-TZVP on heavier atoms without the main groups' f functions, with diffuse functions on N, chalcogens and halogens. Every structure, vibration and energy here is from DFT or beyond. ", "energies": "Final energies are single points by PySCF, in the def2-TZVPD basis with density fitting, in SMD's continuum of water at 25 °C, with SMD18's radii for Br and I and at least 2 Å for each metal. Elements past Kr have def2's scalar-relativistic core potentials, and there is no other relativity, no spin–orbit coupling and no counterpoise correction. The second continuum is C-PCM, with 1.2 times the van der Waals radii (1.32 Å for H, and at least 2.4 Å for metals) and no surface tensions. The values in a vacuum are on the same structures. There most ions with two or more negative charges don't bind their last electrons, which only the basis holds in. CCSD(T) is a composite estimate of its basis limit in a vacuum, with ωB97M-V's solvation energy added: Hartree–Fock in quadruple zeta, MP2's correlation extrapolated from triple and quadruple zeta (both by PySCF), and Psi4's DLPNO-CCSD(T) less its local MP2 in triple zeta, with its normal cut-offs, but for a tight one on pairs and looser ones on triples. The bases are jun-cc-pV(n+d)Z for H, B to F and Al to Cl, cc-pwCVnZ for the d block, and aug-cc-pwCVnZ less its highest diffuse shell for the heavier p block, with core potentials from Cu on. The d block's outer cores and the heavier p block's d shells are correlated, and other cores are frozen. On 14 small reactions of ours, the local approximation was 0.014 eV (0.6% of their mean size) from canonical CCSD(T) on average, and at most 0.04 eV (3%), and bound every complex a little too weakly.", "charges_and_bond_orders": "Charges, Wiberg's bond orders (both in intrinsic atomic orbitals) and frontier levels are ωB97M-V's in SMD. Atoms are numbered by their lines in that point's own structure, and angles are in degrees.", "free_energies": "A free energy adds to each method's energy the zero-point and thermal terms of a rigid rotor and harmonic oscillator, with Grimme's free-rotor entropy for soft modes, at 1 mol/L. Each state is the lowest arrangement that was found for it, with no symmetry number or entropy of conformers, so values are for one bond. Changes of conformer and of hydrogen bonds, the moves of protons away from an intermediate's centre or within the reactants' and products' complexes, and a metal's uptake of water are all taken to be fast.", "barriers_and_rates": "The barrier is the largest rise in free energy along the path, from the separate reactants, their complex, or any intermediate that is reached before that rise's top. B3LYP-D4, with estimated thermal terms, judges which minima off the path are so reached. But where such a minimum seemed deep enough to raise the barrier, and its way in lay within about 30 kJ/mol of that top, ωB97M-V at 25 °C settles it for all methods. Every method's barrier is along the path that is lowest by ωB97M-V, which needn't be its own lowest. Rates are Eyring's, with no tunnelling or recrossing. The continuum is that of pure water at 25 °C at every temperature, which is a rough stand-in for a hot or concentrated bath, and its own entropy is counted in the energy. Bringing molecules together costs a gas's entropy here, so a barrier from the separate reactants probably grows too fast with temperature, by roughly 15 kJ/mol in 100 K, and these rates give no reliable activation energy."}, "known_errors": "These calculations missed their check against measurements, in every method. On 31 measured rates of molecules in water, ωB97M-V's barriers are 13 kJ/mol (17%) off on average, which is over a hundredfold in rate. It orders 49 of 53 clearly different pairs of molecules' rates rightly, but its differences are about as far off as the measured ones are large. Against 19 etch rates of Si, Ge and their compounds, each taken as one site's barrier, it's 27 kJ/mol (30%) off, and orders only 16 of 21 clear pairs rightly, so it doesn't predict selectivities. Its 22 activation energies are 30 kJ/mol (51%) too low on average. No molecule tested an oxidation, fluoride's attack on Si, or any bond of Si or Ge but Si–O, and nothing tested HfO₂, ZrO₂, a low-k film or any III–V compound but AlN. For Si–Si and Si–H bonds, ωB97M-V's barriers are 4 kJ/mol (5%) off on average against five etch rates of silicon, in baths with no oxidant. In our own tests, three new searches in place of the one, with an earlier and less thorough way of following them up, moved 102 barriers by 4 kJ/mol (6%) on average, 13 of them by over 10, and by at most 26. Converging and vibrating the structures again in a triple-zeta basis on every atom moved 21 smaller cases' barriers by 1.2 kJ/mol (1.4%) on average, and by at most 4. The forces leave out the grid's response. Adding it, on a finer grid, moved 34 structures' free energies by 0.3 kJ/mol on average (0.4% of a typical barrier), and by at most 3.", "separate_reactants": {"about": "The zero of every level is the cluster alone at 1 mol/L, and the etchant together with its waters at 1 mol/L, each in the continuum. The etchant's waters are arranged as in a further search, for forms with fewer hydrogen bonds, whose softer vibrations lower the free energy. ", "cluster": {"centre": "Si2", "centre's_charge": 0.93, "centre's_neighbours": [{"atoms": "Si2–H4", "group": "H, which leaves", "length_ang": 1.483, "bond_order": 0.92, "charge": -0.16}, {"atoms": "Si2–F1", "group": "F", "length_ang": 1.64, "bond_order": 0.6, "charge": -0.6, "hydrogen_bonds_accepted": 0, "angle_from_the_leaving_atom": 106}, {"atoms": "Si2–Si3", "group": "SiH₃", "length_ang": 2.348, "bond_order": 0.98, "charge": 0.37, "angle_from_the_leaving_atom": 113}, {"atoms": "Si2–H5", "group": "H", "length_ang": 1.483, "bond_order": 0.92, "charge": -0.16, "angle_from_the_leaving_atom": 110}], "highest_filled_eV": -10.294, "lowest_empty_eV": 0.876}, "etchant_with_its_waters": {"molecules": "HF₂⁻ + 3 H₂O", "highest_filled_eV": -11.33, "imaginary_modes_counted_as_real_per_cm": ["52i"]}}, "mechanism": "associative: the centre takes a new group, and the bond breaks afterwards", "lowest_path_found": [{"point": "the reactants' complex", "molecules": "Si₂H₅F + HF₂⁻ + 3 H₂O", "free_energy_at_25_C_kJ_per_mol": {"ωB97M-V": 31.6, "PBE0-D3(BJ)": 31.4, "r²SCAN-D4": 29.0, "LC-ωPBE-D3(BJ)": 34.0, "CCSD(T)": 40.1, "ωB97M-V in C-PCM": 26.9}, "energy_without_thermal_terms_by_ωB97M-V_kJ_per_mol": -31.5, "centre": "Si2", "centre's_charge": 0.9, "centre's_neighbours": [{"atoms": "Si2–H4", "group": "H, which leaves", "length_ang": 1.477, "bond_order": 0.92, "charge": -0.17}, {"atoms": "Si2–F1", "group": "F", "length_ang": 1.668, "bond_order": 0.54, "charge": -0.63, "hydrogen_bonds_accepted": 0, "angle_from_the_leaving_atom": 102}, {"atoms": "Si2–Si3", "group": "SiH₃", "length_ang": 2.345, "bond_order": 0.98, "charge": 0.36, "angle_from_the_leaving_atom": 116}, {"atoms": "Si2–H10", "group": "H", "length_ang": 1.478, "bond_order": 0.92, "charge": -0.17, "angle_from_the_leaving_atom": 114}], "imaginary_modes_counted_as_real_per_cm": ["13i"]}, {"point": "held point 1", "what": "No lower saddle was found for this part, in which Si2–F6 forms. In its place this is the structure relaxed with Si2–F6 held apart, from which DFT falls to the bonded side when it's let go.", "force_left_on_that_bond_eV_per_ang": 0.12, "free_energy_at_25_C_kJ_per_mol": {"ωB97M-V": 38.2, "PBE0-D3(BJ)": 41.2, "r²SCAN-D4": 35.9, "LC-ωPBE-D3(BJ)": 40.8, "CCSD(T)": 44.5, "ωB97M-V in C-PCM": 38.0}, "energy_without_thermal_terms_by_ωB97M-V_kJ_per_mol": -20.6, "centre": "Si2", "centre's_charge": 0.9, "centre's_neighbours": [{"atoms": "Si2–H4", "group": "H, which leaves", "length_ang": 1.479, "bond_order": 0.92, "charge": -0.16}, {"atoms": "Si2–F1", "group": "F", "length_ang": 1.644, "bond_order": 0.59, "charge": -0.6, "hydrogen_bonds_accepted": 0, "angle_from_the_leaving_atom": 106}, {"atoms": "Si2–Si3", "group": "SiH₃", "length_ang": 2.348, "bond_order": 0.98, "charge": 0.37, "angle_from_the_leaving_atom": 115}, {"atoms": "Si2–F6", "group": "F", "length_ang": 3.276, "bond_order": 0, "charge": -0.62, "hydrogen_bonds_accepted": 2, "angle_from_the_leaving_atom": 74}, {"atoms": "Si2–H10", "group": "H", "length_ang": 1.485, "bond_order": 0.91, "charge": -0.17, "angle_from_the_leaving_atom": 109}]}, {"point": "intermediate 1", "what": "an adduct", "molecules": "Si₂H₅F₂⁻ + HF + 3 H₂O", "free_energy_at_25_C_kJ_per_mol": {"ωB97M-V": 16.8, "PBE0-D3(BJ)": 20.2, "r²SCAN-D4": 15.3, "LC-ωPBE-D3(BJ)": 21.1, "CCSD(T)": 27.9, "ωB97M-V in C-PCM": 10.5}, "energy_without_thermal_terms_by_ωB97M-V_kJ_per_mol": -55.8, "centre": "Si2", "centre's_charge": 0.94, "centre's_neighbours": [{"atoms": "Si2–H4", "group": "H, which leaves", "length_ang": 1.485, "bond_order": 0.9, "charge": -0.2}, {"atoms": "Si2–F1", "group": "F", "length_ang": 1.818, "bond_order": 0.38, "charge": -0.66, "hydrogen_bonds_accepted": 1, "angle_from_the_leaving_atom": 89}, {"atoms": "Si2–Si3", "group": "SiH₃", "length_ang": 2.357, "bond_order": 0.95, "charge": 0.31, "angle_from_the_leaving_atom": 123}, {"atoms": "Si2–F6", "group": "F", "length_ang": 1.803, "bond_order": 0.4, "charge": -0.66, "hydrogen_bonds_accepted": 1, "angle_from_the_leaving_atom": 89}, {"atoms": "Si2–H10", "group": "H", "length_ang": 1.485, "bond_order": 0.91, "charge": -0.19, "angle_from_the_leaving_atom": 118}], "imaginary_modes_counted_as_real_per_cm": ["11i"]}, {"point": "saddle 1", "what": "Between the two ends of its descents, Si2–O7 forms, Si2–H4 breaks and H14 moves from F6 to H4.", "unstable_mode_per_cm": "418i", "that_mode_mostly_changes": ["F6–H14", "H4–H14", "Si2–H4"], "free_energy_at_25_C_kJ_per_mol": {"ωB97M-V": 61.9, "PBE0-D3(BJ)": 58.1, "r²SCAN-D4": 45.5, "LC-ωPBE-D3(BJ)": 67.3, "CCSD(T)": 73.4, "ωB97M-V in C-PCM": 60.4}, "energy_without_thermal_terms_by_ωB97M-V_kJ_per_mol": 5.6, "centre": "Si2", "centre's_charge": 1.19, "centre's_neighbours": [{"atoms": "Si2–H4", "group": "H₂, which leaves", "length_ang": 1.834, "bond_order": 0.34, "charge": -0.29}, {"atoms": "Si2–F1", "group": "F", "length_ang": 1.648, "bond_order": 0.58, "charge": -0.61, "hydrogen_bonds_accepted": 0, "angle_from_the_leaving_atom": 84}, {"atoms": "Si2–Si3", "group": "SiH₃", "length_ang": 2.336, "bond_order": 0.94, "charge": 0.33, "angle_from_the_leaving_atom": 78}, {"atoms": "Si2–F5", "group": "F", "length_ang": 1.688, "bond_order": 0.5, "charge": -0.64, "hydrogen_bonds_accepted": 0, "angle_from_the_leaving_atom": 176}, {"atoms": "Si2–H10", "group": "H", "length_ang": 1.475, "bond_order": 0.87, "charge": -0.2, "angle_from_the_leaving_atom": 87}], "other_changing_bonds": [{"atoms": "H4–H14", "length_ang": 1.012, "bond_order": 0.41}, {"atoms": "F6–H14", "length_ang": 1.149, "bond_order": 0.4}]}, {"point": "the products' complex", "molecules": "Si₂H₄F₃⁻ + H₂ + 3 H₂O", "free_energy_at_25_C_kJ_per_mol": {"ωB97M-V": -85.4, "PBE0-D3(BJ)": -68.7, "r²SCAN-D4": -86.4, "LC-ωPBE-D3(BJ)": -72.4, "CCSD(T)": -79.8, "ωB97M-V in C-PCM": -90.4}, "energy_without_thermal_terms_by_ωB97M-V_kJ_per_mol": -133.6, "centre": "Si2", "centre's_charge": 1.36, "centre's_neighbours": [{"atoms": "Si2–H4", "group": "H₂, which leaves", "length_ang": 4.928, "bond_order": 0, "charge": 0.0}, {"atoms": "Si2–F1", "group": "F", "length_ang": 1.77, "bond_order": 0.43, "charge": -0.64, "hydrogen_bonds_accepted": 1}, {"atoms": "Si2–Si3", "group": "SiH₃", "length_ang": 2.355, "bond_order": 0.92, "charge": 0.28}, {"atoms": "Si2–F5", "group": "F", "length_ang": 1.737, "bond_order": 0.46, "charge": -0.67, "hydrogen_bonds_accepted": 0}, {"atoms": "Si2–F6", "group": "F", "length_ang": 1.667, "bond_order": 0.56, "charge": -0.59, "hydrogen_bonds_accepted": 1}, {"atoms": "Si2–H10", "group": "H", "length_ang": 1.482, "bond_order": 0.86, "charge": -0.22}]}], "barrier": {"at_25_C_kJ_per_mol": {"ωB97M-V": 61.9, "PBE0-D3(BJ)": 58.1, "r²SCAN-D4": 45.5, "LC-ωPBE-D3(BJ)": 67.3, "CCSD(T)": 73.4, "ωB97M-V in C-PCM": 60.4}, "range_over_the_methods_kJ_per_mol": 27.9, "that_range_as_percent_of_ωB97M-V's_barrier": 45, "by_ωB97M-V_it_runs": "from the separate reactants to saddle 1", "its_parts_by_ωB97M-V_kJ_per_mol": {"energy_in_a_vacuum": -29.4, "the_continuum": 35.0, "zero_point_energy": 1.1, "thermal_enthalpy": -2.3, "minus_T_times_entropy": 57.5}, "the_same_rise_by_the_structures'_B3LYP-D4_kJ_per_mol": 79.5}, "rates": [{"celsius": 25, "barrier_by_ωB97M-V_kJ_per_mol": 61.9, "log10_of_the_rate_per_second_with_1_mol_per_L_of_etchant": {"ωB97M-V": 1.9, "PBE0-D3(BJ)": 2.6, "r²SCAN-D4": 4.8, "LC-ωPBE-D3(BJ)": 1.0, "CCSD(T)": -0.1, "ωB97M-V in C-PCM": 2.2}, "log10_of_the_dilute_rate_constant_from_the_separate_reactants_by_ωB97M-V_L_per_mol_s": 1.9}, {"celsius": 80, "barrier_by_ωB97M-V_kJ_per_mol": 72.3, "log10_of_the_rate_per_second_with_1_mol_per_L_of_etchant": {"ωB97M-V": 2.2, "PBE0-D3(BJ)": 2.7, "r²SCAN-D4": 4.6, "LC-ωPBE-D3(BJ)": 1.4, "CCSD(T)": 0.5, "ωB97M-V in C-PCM": 2.4}}], "other_minima": [{"point": "intermediate 2", "what": "an adduct", "molecules": "Si₂H₇OF + HF₂⁻ + 2 H₂O", "free_energy_at_25_C_kJ_per_mol": {"ωB97M-V": 28.9, "PBE0-D3(BJ)": 26.7, "r²SCAN-D4": 24.8, "LC-ωPBE-D3(BJ)": 30.2, "CCSD(T)": 39.9, "ωB97M-V in C-PCM": 19.7}, "energy_without_thermal_terms_by_ωB97M-V_kJ_per_mol": -36.3, "centre": "Si2", "centre's_charge": 0.9, "centre's_neighbours": [{"atoms": "Si2–H4", "group": "H, which leaves", "length_ang": 1.48, "bond_order": 0.91, "charge": -0.18}, {"atoms": "Si2–F1", "group": "F", "length_ang": 1.704, "bond_order": 0.49, "charge": -0.66, "hydrogen_bonds_accepted": 0, "angle_from_the_leaving_atom": 97}, {"atoms": "Si2–Si3", "group": "SiH₃", "length_ang": 2.346, "bond_order": 0.97, "charge": 0.35, "angle_from_the_leaving_atom": 119}, {"atoms": "Si2–O7", "group": "OH₂", "length_ang": 2.19, "bond_order": 0.26, "charge": -0.76, "hydrogen_bonds_accepted": 0, "angle_from_the_leaving_atom": 84}, {"atoms": "Si2–H10", "group": "H", "length_ang": 1.479, "bond_order": 0.91, "charge": -0.18, "angle_from_the_leaving_atom": 117}], "imaginary_modes_counted_as_real_per_cm": ["9i"]}], "net_reaction": {"about": "That bond's reaction with the neutral reagent, between separate molecules in the continuum with no explicit water, each at 1 mol/L but for water, which is pure. Against eight measured equilibria, ωB97M-V's net reactions are 28 kJ/mol (109%) too favourable for the four in which HF replaces a borate's OH, and 6 (47%) off on average for the rest. Against the NBS tables (Wagman et al., J. Phys. Chem. Ref. Data 11, Suppl. 2, 1982), ωB97M-V in SMD hydrates a lone HF 14 kJ/mol (43%) too weakly, and a water 4 kJ/mol (16%) too strongly, which by itself makes the side with HF too high.", "smiles": "F + F[SiH2][SiH3] >> F[SiH](F)[SiH3] + [H][H]", "free_energy_at_25_C_kJ_per_mol": {"ωB97M-V": -108.3, "PBE0-D3(BJ)": -98.9, "r²SCAN-D4": -114.7, "LC-ωPBE-D3(BJ)": -102.4, "CCSD(T)": -107.3, "ωB97M-V in C-PCM": -113.0}, "energy_without_thermal_terms_by_ωB97M-V_kJ_per_mol": -105.1}, "other_saddles_or_held_points": {"about": "These are the structures' own B3LYP-D4 energies, with no thermal terms, above the reactants' complex. None is on the paths above.", "list": [{"between": ["the reactants' complex", "intermediate 2"], "is_a_saddle": false, "energy_kJ_per_mol": 7.8, "changing_bonds_ang": ["Si–O 3.37"]}, {"between": ["intermediate 1", "an adduct"], "is_a_saddle": true, "energy_kJ_per_mol": 46.9, "changing_bonds_ang": ["Si–F 2.20", "F–H 1.19", "O–H 1.16"]}, {"between": ["the products' complex", "an adduct"], "is_a_saddle": true, "energy_kJ_per_mol": 59.1, "changing_bonds_ang": ["Si–H 1.68", "H–H 1.02", "O–H 1.20"]}, {"between": ["the products' complex", "an adduct"], "is_a_saddle": true, "energy_kJ_per_mol": 72.6, "changing_bonds_ang": ["Si–H 1.76", "H–H 1.03", "F–H 1.12"]}]}, "starts_in_the_search": 8725, "series": ["Si(SiH₃)–H, with H or F on the centre, in which what changes is the number of F groups on the centre", "SiH(SiH₃)F–H with each etchant"], "structures_ang": {"the separate cluster": ["F 0.768 0.328 -2.106", "Si 0.997 -0.154 -0.556", "Si -1.007 0.138 0.632", "H 2.106 0.674 -0.023", "H 1.417 -1.574 -0.622", "H -2.090 -0.667 0.011", "H -0.794 -0.316 2.031", "H -1.397 1.571 0.634"], "the reactants' complex": ["F 0.547 1.219 -3.140", "Si 0.571 1.043 -1.482", "Si 2.800 0.511 -0.981", "H -0.415 -0.038 -1.278", "F -1.240 -2.839 1.058", "F 0.573 -1.686 1.833", "O -2.346 1.203 1.160", "O -3.026 -1.218 -0.099", "O 0.449 0.787 1.021", "H 0.106 2.370 -1.030", "H 2.886 -0.838 -0.364", "H 3.367 1.502 -0.030", "H 3.643 0.513 -2.209", "H -0.349 -2.278 1.440", "H -1.368 1.137 1.162", "H -2.632 0.373 0.716", "H -2.750 -1.122 -1.023", "H -2.368 -1.839 0.296", "H 0.545 -0.142 1.364", "H 1.007 1.343 1.587"], "held point 1": ["F 1.764 0.950 2.261", "Si 1.077 -0.086 1.186", "Si 1.787 0.464 -0.983", "H -0.384 0.002 1.403", "F -2.219 -0.766 -1.140", "F -0.310 -2.014 -1.071", "O -2.187 1.866 -0.776", "O -0.100 -3.932 0.790", "O 0.077 2.907 0.402", "H 1.554 -1.426 1.615", "H 0.654 0.850 -1.857", "H 2.499 -0.689 -1.594", "H 2.748 1.597 -0.908", "H -1.267 -1.385 -1.103", "H -2.191 0.884 -0.892", "H -2.992 2.063 -0.273", "H -0.173 -3.213 0.120", "H 0.515 -3.582 1.452", "H -0.748 2.525 0.019", "H -0.104 2.983 1.350"], "intermediate 1": ["F -2.257 1.044 0.757", "Si -0.632 0.989 1.572", "Si 0.196 2.299 -0.203", "H -0.689 -0.494 1.517", "F 0.525 -3.999 -1.275", "F 0.992 0.873 2.346", "O -2.087 -0.739 -1.267", "O 0.527 -1.578 -1.379", "O 2.291 -0.673 0.526", "H -1.190 1.666 2.771", "H 1.650 2.611 -0.120", "H -0.037 1.644 -1.521", "H -0.525 3.606 -0.256", "H 1.090 -1.191 -0.662", "H -2.246 -0.100 -0.536", "H -2.640 -1.506 -1.054", "H 0.522 -2.985 -1.306", "H -0.393 -1.225 -1.269", "H 2.976 -0.127 0.111", "H 1.927 -0.114 1.248"], "saddle 1": ["F 2.744 -1.718 -0.280", "Si 1.710 -0.436 -0.315", "Si 1.713 0.995 1.532", "H 0.752 -1.412 0.907", "F 2.683 0.453 -1.371", "F -0.744 -2.866 0.345", "O -0.154 2.597 -1.333", "O -2.055 1.104 0.005", "O -2.512 -1.396 -1.032", "H 0.571 -0.613 -1.235", "H 2.355 2.320 1.308", "H 2.428 0.322 2.651", "H 0.308 1.220 1.967", "H 0.064 -2.098 0.623", "H -1.903 -1.993 -0.534", "H 0.191 2.060 -2.061", "H -1.696 0.948 0.892", "H -0.823 2.021 -0.892", "H -3.404 -1.709 -0.818", "H -2.226 0.200 -0.360"], "the products' complex": ["F 1.673 0.709 -1.011", "Si 2.134 -0.165 0.458", "Si 0.784 1.207 1.816", "H -0.846 -1.835 -3.094", "F 2.584 -1.066 1.873", "F 1.443 -1.536 -0.190", "O -2.509 0.095 -0.069", "O -1.216 -2.279 0.588", "O -0.822 1.279 -1.878", "H 3.558 0.041 0.104", "H -0.184 0.382 2.593", "H 1.635 1.916 2.816", "H 0.005 2.247 1.090", "H -1.680 -1.437 0.372", "H -1.910 0.563 -0.703", "H -2.563 0.679 0.702", "H -0.988 -2.025 -2.371", "H -0.293 -2.113 0.329", "H 0.095 1.093 -1.575", "H -0.900 2.245 -1.852"], "intermediate 2": ["F 3.046 -2.052 -0.453", "Si 1.868 -0.885 -0.059", "Si 2.762 0.959 -1.201", "H 0.707 -1.595 -0.643", "F -3.254 -1.338 1.287", "F -3.510 -0.370 -0.765", "O 0.367 0.594 0.536", "O -1.405 1.088 -1.445", "O -1.093 -0.463 2.540", "H 2.030 -0.960 1.410", "H 3.259 1.976 -0.234", "H 1.728 1.615 -2.048", "H 3.900 0.582 -2.084", "H -3.386 -0.857 0.260", "H -0.287 0.792 -0.188", "H -0.174 0.244 1.295", "H -2.200 0.535 -1.239", "H -1.054 0.731 -2.275", "H -1.925 -0.786 2.111", "H -1.381 0.189 3.196"]}, "run_times": ["search by a learned potential (OrbMol-v2) plus a model of solvation, 2 runs (12 to 20 atoms): 333 to 984 s each on 16 vCPUs (AMD EPYC).", "convergence of saddles, with the descents to their ends, by B3LYP-D4 in C-PCM water, in PySCF, 7 runs (20 atoms): 91 to 908 s each on 8 vCPUs (AMD EPYC, Intel Xeon).", "relaxation of the lowest candidates by B3LYP-D4 in C-PCM water, in PySCF, 4 runs (20 atoms): 213 to 332 s each on 8 vCPUs (AMD EPYC).", "vibrations by B3LYP-D4 in C-PCM water, in PySCF, 6 runs (20 atoms): 232 to 353 s each on 16 vCPUs (AMD EPYC, Intel Xeon).", "def2-TZVPD single points in PySCF, in four functionals in SMD water, and in ωB97M-V also in C-PCM and a vacuum, 14 runs (2 to 20 atoms): 5 to 597 s each on 4 vCPUs (AMD EPYC, Intel Xeon).", "search by a learned potential (OrbMol-v2) plus a model of solvation, 4 runs (2 to 8 atoms): 11 to 25 s each on 4 vCPUs (AMD EPYC).", "relaxation of the lowest candidates by B3LYP-D4 in C-PCM water, in PySCF, 5 runs (2 to 12 atoms): 12 to 105 s each on 4 vCPUs (AMD EPYC).", "vibrations by B3LYP-D4 in C-PCM water, in PySCF, 5 runs (2 to 12 atoms): 4 to 189 s each on 4 vCPUs (AMD EPYC)."]}